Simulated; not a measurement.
{"title": "A matched pair for the selective deposition of Mo: MoO₂Cl₂, with SiMe₃Cl as the inhibitor, on TiN(100) and on Al₂O₃", "precursor": "MoO₂Cl₂ [dichlorodioxomolybdenum]", "inhibitor": "SiMe₃Cl [chlorotrimethylsilane]", "co-reactant": "H₂ [hydrogen]", "series": ["Selective deposition: MoO₂Cl₂ [dichlorodioxomolybdenum], after each inhibitor, on two surfaces. The first is bare TiN(100), and the second is amorphous Al₂O₃ with 7.2 OH per nm²"], "method": "Plane-wave PAW DFT, on periodic slabs. Learned potentials quenched any glass and proposed the poses and paths, and r²SCAN+rVV10 refined the lowest, so it gives the structures, bond lengths and charges. The other functionals' energies are single points on those structures, with hybrids only where the slab has a gap. A lower pose or path may exist, and only a few sorts of first reaction were searched. On a layer those were up to three sorts at what is left of the surface, and one attack on the inhibitor.", "known_errors": "Such calculations failed our test of whether they predict a measured selectivity. A kinetic rule, which we fixed beforehand, turned their energies into a call of growth on one surface, on the other, or with no selectivity. It was right for 22 of 50 published cases (44%), where always saying “no selectivity” is right for 25. Of the 25 selective cases it got 6 and had 3 backwards, and it called 9 of the other 25 selective. Where all the functionals agreed it was right for 19 of 38. On 24 further cases it got 11, as does that same guess. This tests the slabs, the energies and that rule together, and says nothing of any one energy's accuracy. The simpler comparisons of rates that are given here weren't tested themselves, and neither they nor the methods' agreement should be read as a forecast of whether or where a film grows. Each surface is one small, ideal patch, which is taken to stay as it is. A rate is that of the most reactive site that was found, however scarce, so a face with few such sites can seem as reactive as one with many. Steps, grain boundaries, dirt, later reactions, the precursor's decomposition in the gas and the growth of nuclei are left out, so a ratio of first steps' rates isn't a film's selectivity. This method's transition states missed our check against measurements: r²SCAN+rVV10 put 18 of 19, mostly of small molecules on silicon and metals, lower against the gas than experiments do, and was off by 0.38 eV on average (76% of their mean size, or 3.7 decades in a rate at 250 °C), and rev-vdW-DF2 by 0.30 eV (59%). A second check judged r²SCAN+rVV10's mean errors by pass marks that we fixed beforehand. Its measurements are mostly of small molecules, and its desorptions mostly of weakly bound ones, near 200 K. The 55 free-energy barriers to desorption from metals were 22% off, mostly too high, which passes, but is no better than guessing one value for all (rev-vdW-DF2 was 30% off, mostly too low, and misses). Without Au and Ag r²SCAN+rVV10's error is 32%, which would miss. The 31 on bare oxides and graphite were 18% off, which passes (rev-vdW-DF2 was 29% off, and misses). The 20 prefactors of desorption were 1.5 decades off, mostly too high, which only just passes, but is no better than guessing one value for all. The 16 free-energy barriers to a first reaction on metals were 26% off, mostly too low, which misses (rev-vdW-DF2 was 26% off, mostly too low, and misses). The 14 free-energy barriers to a layer's decomposition on metals were 51% off, mostly too high, which misses, and is no better than guessing one value for all (rev-vdW-DF2 was 50% off, and misses). The worst was four times too high, in a perfect layer that left its fragments no free site, and 3 more layers gave no value. The 10 chances that a precursor reacts at a collision were 4.2 decades off, too high in 8, which misses, and is no better than guessing one value for all (rev-vdW-DF2 was 4.0 decades off, too high in 8, and misses). About half of those references are our estimates from the dose that saturates a face, whereas the calculation is for its best site. The 12 chances that H₂ or CH₄ reacts at a collision with a metal were 1.6 decades off, too high in 12, which passes (rev-vdW-DF2 was 1.0 decades off, too high in 10, and passes). The 43 full layers' densities were 27% off, which misses. On metals the outcome was right for 42 of 43 molecules that react on heating, and 18 of 27 that leave whole, which misses. Another 5 of its slowest cases hadn't ended. No rate was checked for a precursor of Mo, Ru or Hf, on a native oxide, or for any precursor on a layer. The Al₂O₃ slab isn't in its lowest form. The values here count from the slab as it was prepared, unless they say otherwise.", "definitions": "Energies are electronic ones, in eV, with no zero-point term. A binding energy, a top and a reaction energy count from the surface and the molecule apart, and are negative where they lie lower. A reaction's top is its highest saddle, or what stands in for one, and its products may lie higher still. Its barrier is that top above the whole molecule's bound state, as it's given. No barrier was searched between that state and the gas or a path's start, so the desorption barrier is taken as the binding's size. A reaction's values are those of the site where its path was followed, and its product may lie lower at another. A table of the fastest reaction's rates takes each method's own fastest at each temperature. But on a layer each reaction's way in from the gas was followed too, and gives the top where it's the harder step. A layer's loss counts from the intact layer, with any co-reactant apart. It's that of one of the better-held molecules, so a weaker one may go sooner, and the last ones later. A method that has no value for it is given r²SCAN+rVV10's in the fates. Those and the uptakes are a freshly dosed layer's, before any co-reactant. A star marks what is bound to the surface, and ·H a molecule or ligand that has taken up a hydrogen.", "rates": {"about": "Rates are by transition-state theory, from each named method's energies on r²SCAN+rVV10's structures, with a value for each temperature. The spread is the range of the methods' logarithms. rev-vdW-DF2 and optB88-vdW are close kin, so their agreement shows little. Gases are ideal, with their translation, rigid rotation, symmetry number and spin. Calculated vibrations are r²SCAN+rVV10's harmonic ones, of the whole molecule and of the surface's light atoms that it engages. A small imaginary one counts as real, and any under 50 cm⁻¹ is raised to that. Estimated vibrations come from a rule of ours, which turns a gas's rigid motions into soft vibrations and is fitted to calculated ones, so their prefactors are only typical ones. On 919 calculated states, most of them outside that fit, it misses the free energy's thermal part by 12% on average (about 13-fold in a rate at 280 °C), and by far more with bulky ligands, so it's shifted to match a like calculated state where there is one. Every site is taken to cover 0.2 nm², to match the calculated one, to ignore its neighbours and to trap each molecule that strikes it while it's empty. Desorption follows from that by detailed balance. “At once” marks a constant over kT/h, about 10¹³ s⁻¹, where this theory fails and no spread is given. A reaction's rate is how fast an unreacted site is converted for good, if that were its only reaction. A product can fall back until its by-product leaves, or until a further step uses it up, which is assumed to take a second. Only the time that a site spends unreacted is counted, so a rate can exceed that step's. A layer's group that leaves as a molecule counts as lost only once it's in the gas. The rate includes the wait for a molecule, so it can't exceed the collisions, and methods that all reach that limit may still differ on the barrier. Tunnelling, other conformers and a weakly bound molecule's free gliding are left out, so the spread isn't the whole error. These are single steps on an ideal face, and not rates of growth.", "celsius": [250, 400, 550], "pressures_Pa": {"precursor": 10, "inhibitor": 100, "co-reactant": 100}}, "surfaces": {"TiN(100)": {"is": "bare TiN(100)", "work_function_eV": {"r²SCAN+rVV10": 2.79}}, "Al₂O₃": {"is": "amorphous Al₂O₃ with 7.2 OH per nm²", "note": "This is one patch of 1.1 nm² of one glass, whose sites differ from each other and from other patches'.", "slab's_band_edges_from_the_vacuum_eV": {"r²SCAN+rVV10": {"highest_filled": -6.72, "lowest_empty": -2.14}, "HSE06-D3(BJ)": {"highest_filled": -7.6, "lowest_empty": -1.92}}}}, "precursor_on_the_clean_surfaces": {"TiN(100)": {"cell": "1.16 nm², 104 atoms before the gas, 3×3 k-points and 540 eV", "whole_molecule": {"held_by": "2 bonds between its O and the face's Ti, 1 bond between its Mo and the face's N and 2 bonds between its Cl and the face's Ti", "shortest_distances_Å": {"its O to the face's Ti": 1.91, "its Mo to the face's N": 2.03, "its Cl to the face's Ti": 2.45}, "its_most_stretched_bond": "Mo–Cl, by 13%", "bader_charge_of_the_bound_molecule_e": -1.6, "binding_energy_eV": {"r²SCAN+rVV10": -4.87, "rev-vdW-DF2": -4.16, "optB88-vdW": -4.36, "spread": "0.71 eV (15%)"}, "vibrations": "calculated", "desorption": {"log10_prefactor_per_second_at_400_C": 18.5, "log10_rate_constant_per_second": {"r²SCAN+rVV10": [-27.1, -16.9, -10.5], "rev-vdW-DF2": [-20.3, -11.6, -6.1], "optB88-vdW": [-22.2, -13.1, -7.4], "spread": [6.8, 5.3, 4.4]}}}, "fastest_reaction_by_r²SCAN+rVV10_at_400_C": {"equation": "MoO₂Cl₂ → MoO₂Cl* + Cl*", "doubts": ["Some of these results are doubtful; see the notes after them."], "sort": "scission of its Mo–Cl bond", "lengths_at_its_top_Å": {"Mo–Cl, parting": 4.0}, "bader_charge_of_the_gas's_atoms_at_its_end_e": -1.69, "barrier_eV": {"r²SCAN+rVV10": 0.91, "rev-vdW-DF2": 0.9, "optB88-vdW": 0.88, "spread": "0.03 eV (3%)"}, "top_eV": {"r²SCAN+rVV10": -3.95, "rev-vdW-DF2": -3.25, "optB88-vdW": -3.48, "spread": "0.70 eV (18%)"}, "reaction_energy_eV": {"r²SCAN+rVV10": -4.26, "rev-vdW-DF2": -3.53, "optB88-vdW": -3.77, "spread": "0.73 eV (17%)"}, "vibrations": "calculated", "log10_prefactor_per_second_at_400_C": 12.6, "notes_on_the_results": {"doubts": ["By r²SCAN+rVV10 at 400 °C its product mostly falls back, so its rate rests on the assumed further step, and would be higher if that is quicker."]}}, "log10_rate_of_the_fastest_reaction_per_site_per_second": {"r²SCAN+rVV10": [-5.3, -4.0, -3.2], "rev-vdW-DF2": [-5.5, -4.2, -3.3], "optB88-vdW": [-5.2, -3.9, -3.1], "spread": [0.3, 0.3, 0.2]}}, "Al₂O₃": "It isn't given here."}, "inhibitor_on_the_clean_surfaces": {"TiN(100)": {"cell": "1.16 nm², 104 atoms before the gas, 3×3 k-points and 510 eV", "doubts": ["Some of these results are doubtful; see the notes after them."], "whole_molecule": {"held_by": "1 bond between its Cl and the face's Ti", "shortest_distances_Å": {"its Cl to the face's Ti": 2.8}, "bader_charge_of_the_bound_molecule_e": -0.05, "binding_energy_eV": {"r²SCAN+rVV10": -0.71, "rev-vdW-DF2": -0.57, "optB88-vdW": -0.71, "spread": "0.14 eV (20%)"}, "vibrations": "calculated", "desorption": {"log10_prefactor_per_second_at_400_C": 15.9, "log10_rate_constant_per_second": {"r²SCAN+rVV10": [10.3, 11.6, 12.4], "rev-vdW-DF2": [11.6, 12.6, 13.2], "optB88-vdW": [10.3, 11.6, 12.3], "spread": [1.3, 1.0, 0.9]}}}, "fastest_reaction_by_r²SCAN+rVV10_at_400_C": {"equation": "SiMe₃Cl → SiC₃H₉* + Cl*", "doubts": ["Some of these results are doubtful; see the notes after them."], "sort": "a reaction in which its Si–Cl bond parts", "lengths_at_its_top_Å": {"Si–Cl, parting": 2.32, "Si–N, forming": 2.41}, "bader_charge_of_the_gas's_atoms_at_its_end_e": 0.02, "barrier_eV": {"r²SCAN+rVV10": 1.03, "rev-vdW-DF2": 1.02, "optB88-vdW": 1.05, "spread": "0.03 eV (3%)"}, "top_eV": {"r²SCAN+rVV10": 0.33, "rev-vdW-DF2": 0.45, "optB88-vdW": 0.34, "spread": "0.12 eV (36%)"}, "vibrations": "calculated and estimated", "log10_prefactor_per_second_at_400_C": 11.7, "notes_on_the_results": {"doubts": ["Its reaction energy is that of a lower form of the product, to which no way was calculated."]}}, "log10_rate_of_the_fastest_reaction_per_site_per_second": {"r²SCAN+rVV10": [-2.3, -2.3, -2.7], "rev-vdW-DF2": [-4.3, -3.5, -4.6], "optB88-vdW": [-3.2, -2.6, -3.6], "spread": [2.0, 1.2, 1.9]}, "other_reactions": [{"equation": "SiMe₃Cl → SiMe₃* + Cl*", "r²SCAN+rVV10": {"top_eV": 0.16}, "notes_on_the_results": {"doubts": ["At 400 °C its product mostly falls back."]}}, {"equation": "SiMe₃Cl → C₃H₈ClSi* + H*, by C–H scission, with the H going to the face's N", "r²SCAN+rVV10": {"top_eV": 0.36}, "notes_on_the_results": {"doubts": ["At 400 °C its product mostly falls back."]}}], "notes_on_the_results": {"doubts": ["The program warned of the electronic state or energy of the bound molecule (density in vacuum)."]}}, "Al₂O₃": {"cell": "1.11 nm², 111 atoms before the gas, 1×1 k-points and 540 eV", "whole_molecule": {"held_by": "1 hydrogen bond between its Cl and the face's H", "shortest_distances_Å": {"its Cl to the face's H": 2.29}, "bader_charge_of_the_bound_molecule_e": 0.01, "binding_energy_eV": {"r²SCAN+rVV10": -0.7, "rev-vdW-DF2": -0.66, "optB88-vdW": -0.85, "HSE06-D3(BJ)": -0.85, "ωB97M-V": -0.75, "spread": "0.19 eV (27%)"}, "vibrations": "calculated", "desorption": {"log10_prefactor_per_second_at_400_C": 16.2, "log10_rate_constant_per_second": {"r²SCAN+rVV10": [10.8, 12.0, 12.7], "rev-vdW-DF2": [11.2, 12.3, 13.0], "optB88-vdW": [9.3, 10.9, 11.8], "HSE06-D3(BJ)": [9.3, 10.9, 11.8], "ωB97M-V": [10.3, 11.6, 12.5], "spread": [1.9, 1.4, 1.2]}}}, "fastest_reaction_by_r²SCAN+rVV10_at_400_C": {"equation": "O–H* + SiMe₃Cl → O–SiMe₃* + HCl", "sort": "exchange of its Cl with the face's O–H", "lengths_at_its_top_Å": {"O–H, parting": 0.97, "Si–Cl, parting": 2.71, "H–Cl, forming": 2.65, "Si–O, forming": 1.93}, "barrier_eV": {"r²SCAN+rVV10": 0.38, "rev-vdW-DF2": 0.49, "optB88-vdW": 0.48, "HSE06-D3(BJ)": 0.45, "ωB97M-V": 0.5, "spread": "0.12 eV (32%)"}, "top_eV": {"r²SCAN+rVV10": -0.32, "rev-vdW-DF2": -0.17, "optB88-vdW": -0.37, "HSE06-D3(BJ)": -0.4, "ωB97M-V": -0.25, "spread": "0.23 eV (72%)"}, "reaction_energy_with_the_by_product_in_the_gas_eV": {"r²SCAN+rVV10": -0.39, "rev-vdW-DF2": -0.3, "optB88-vdW": -0.46, "HSE06-D3(BJ)": -0.47, "ωB97M-V": -0.45, "spread": "0.17 eV (44%)"}, "desorption_barrier_of_the_by_product_eV": {"r²SCAN+rVV10": 0.35, "rev-vdW-DF2": 0.3, "optB88-vdW": 0.36, "HSE06-D3(BJ)": 0.35, "ωB97M-V": 0.29, "spread": "0.07 eV (20%)"}, "vibrations": "calculated", "log10_prefactor_per_second_at_400_C": 10.9, "notes_on_the_results": {"doubts": ["A path with a saddle 0.27 eV lower was passed over, for its poorer product or its other stages."]}}, "log10_rate_of_the_fastest_reaction_per_site_per_second": {"r²SCAN+rVV10": [1.4, 1.0, 0.8], "rev-vdW-DF2": [0.0, -0.1, -0.1], "optB88-vdW": [1.9, 1.4, 1.1], "HSE06-D3(BJ)": [2.2, 1.7, 1.3], "ωB97M-V": [0.8, 0.5, 0.4], "spread": [2.2, 1.8, 1.4]}, "other_reactions": [{"equation": "SiMe₃Cl → SiC₃H₉* + Cl*", "doubts": ["Some of these results are doubtful; see the notes after them."], "r²SCAN+rVV10": {"top_eV": 0.02}, "notes_on_the_results": {"doubts": ["At 400 °C its product mostly falls back.", "Its reaction energy is that of a lower form of the product, to which no way was calculated."]}}, {"equation": "SiMe₃Cl → SiMe₃* + Cl*", "r²SCAN+rVV10": {"top_eV": 0.36}, "notes_on_the_results": {"doubts": ["At 400 °C its product mostly falls back."]}}]}}, "inhibitor_layers": {"TiN(100)": {"form": "a layer of SiC₃H₉ and Cl from SiMe₃Cl, held by Si–Ti bonds (SiMe₃Cl → SiC₃H₉* + Cl*)", "doubts": ["Some of these results are doubtful; see the notes after them."], "molecules_in_the_cell": 4, "molecules_per_nm2": 2.2, "height_Å": 4.8, "bonds_to_the_face_of_its_largest_fragment": {"Si–Ti": {"for_each_molecule": 1.0, "mean_Å": 2.66}}, "share_of_the_face_hidden_from_above": 0.9, "widest_opening_from_above_Å": 1.8, "widest_opening_with_one_missing_Å": 4.4, "energy_of_adding_the_first_eV": {"r²SCAN+rVV10": -1.01, "rev-vdW-DF2": -0.68, "optB88-vdW": -0.9, "spread": "0.33 eV (33%)"}, "loss_by_heat": {"equation": "SiC₃H₉* + Cl* → SiC₂H₆Cl* + CH₃*", "doubts": ["Only the scission of one of each molecule's Si–C bonds was searched. Its other bonds may part far sooner.", "Some of these results are doubtful; see the notes after them."], "top_eV": {"r²SCAN+rVV10": 1.07, "rev-vdW-DF2": 0.98, "optB88-vdW": 0.95, "spread": "0.12 eV (11%)"}, "reaction_energy_eV": {"r²SCAN+rVV10": 0.56, "rev-vdW-DF2": 0.53, "optB88-vdW": 0.51, "spread": "0.05 eV (9%)"}, "vibrations": "calculated and estimated", "log10_rate_of_crossing_its_top_per_molecule_per_second": {"r²SCAN+rVV10": [3.4, 5.7, 7.1], "rev-vdW-DF2": [4.3, 6.4, 7.7], "optB88-vdW": [4.6, 6.6, 7.8], "spread": [1.2, 0.9, 0.7]}, "notes_on_the_results": {"doubts": ["By r²SCAN+rVV10 at 400 °C its product mostly falls back, so its rate of crossing is an upper limit on its decomposing by this path.", "In SiC₃H₉* + Cl* → SiC₂H₆Cl* + CH₃* nothing was followed to the gas. Its products lie where the path ended, which may be far above their lowest places. So the molecule may decompose nearly as fast as it crosses that top."]}}, "loss_by_H₂": {"equation": "C₃H₉Si* + H₂ → C₃H₁₀Si + H*", "doubts": ["Some of these results are doubtful; see the notes after them."], "top_eV": {"r²SCAN+rVV10": 0.7, "rev-vdW-DF2": 0.71, "optB88-vdW": 0.73, "spread": "0.03 eV (4%)"}, "reaction_energy_with_the_by_product_in_the_gas_eV": {"r²SCAN+rVV10": 0.66, "rev-vdW-DF2": 0.65, "optB88-vdW": 0.79, "spread": "0.14 eV (21%)"}, "vibrations": "calculated", "log10_rate_per_molecule_per_second": {"r²SCAN+rVV10": [-3.0, -1.5, -0.5], "rev-vdW-DF2": [-3.1, -1.6, -0.6], "optB88-vdW": [-3.3, -1.8, -0.8], "spread": [0.3, 0.3, 0.3]}, "notes_on_the_results": {"doubts": ["This is of H₂'s binding. No bound state of the whole molecule was found.", "The layer is crowded, in that its weakest molecule gains 0.4 eV less than a lone one in r²SCAN+rVV10. Any one molecule's loss can relieve that, so a fast loss may only thin the layer."]}}, "notes_on_the_results": {"doubts": ["The program warned of the cell with 1 molecule (density in vacuum).", "The program warned of the cell with 2 molecules (density in vacuum).", "The program warned of the cell with 3 molecules (density in vacuum).", "The program warned of the cell with 4 molecules (density in vacuum).", "The program warned of the cell with 5 molecules (density in vacuum).", "The program warned of the layer with a hole (density in vacuum)."]}}, "Al₂O₃": {"form": "a layer of SiC₃H₉ from SiMe₃Cl, held by Si–O bonds, in place of some of the face's H (SiMe₃Cl + H* → SiC₃H₉* + HCl)", "molecules_in_the_cell": 3, "molecules_per_nm2": 2.7, "height_Å": 3.6, "bonds_to_the_face": {"Si–O": {"for_each_molecule": 1.0, "mean_Å": 1.64}}, "share_of_the_face_hidden_from_above": 0.76, "widest_opening_from_above_Å": 3.3, "widest_opening_with_one_missing_Å": 4.8, "face's_protons_left_in_the_cell": {"O–H": 5}, "energy_of_adding_the_first_eV": {"r²SCAN+rVV10": -0.38, "rev-vdW-DF2": -0.33, "optB88-vdW": -0.49, "HSE06-D3(BJ)": -0.46, "ωB97M-V": -0.44, "spread": "0.16 eV (42%)"}, "loss_by_heat": {"equation": "C₃H₉OSi* + H* → C₃H₁₀OSi", "top_eV": {"r²SCAN+rVV10": 0.47, "rev-vdW-DF2": 0.35, "optB88-vdW": 0.39, "HSE06-D3(BJ)": 0.48, "ωB97M-V": 0.58, "spread": "0.23 eV (49%)"}, "reaction_energy_with_the_by_product_in_the_gas_eV": {"r²SCAN+rVV10": 1.38, "rev-vdW-DF2": 1.11, "optB88-vdW": 1.38, "HSE06-D3(BJ)": 1.48, "ωB97M-V": 1.46, "spread": "0.37 eV (27%)"}, "vibrations": "calculated", "log10_rate_per_molecule_per_second": {"r²SCAN+rVV10": [6.6, 9.2, 10.4], "rev-vdW-DF2": [9.1, 10.8, 11.3], "optB88-vdW": [6.6, 9.3, 10.7], "HSE06-D3(BJ)": [5.7, 8.6, 10.1], "ωB97M-V": [5.8, 8.6, 9.8], "spread": [3.4, 2.2, 1.5]}}, "loss_by_H₂": {"equation": "C₃H₉OSi* + H₂ → C₃H₁₀OSi + H*", "top_eV": {"r²SCAN+rVV10": 1.62, "rev-vdW-DF2": 1.66, "optB88-vdW": 1.74, "HSE06-D3(BJ)": 1.57, "ωB97M-V": 1.73, "spread": "0.17 eV (10%)"}, "reaction_energy_with_the_by_product_in_the_gas_eV": {"r²SCAN+rVV10": 2.26, "rev-vdW-DF2": 2.12, "optB88-vdW": 2.43, "HSE06-D3(BJ)": 2.23, "ωB97M-V": 2.32, "spread": "0.31 eV (14%)"}, "vibrations": "calculated", "log10_rate_per_molecule_per_second": {"r²SCAN+rVV10": [-13.4, -9.3, -6.9], "rev-vdW-DF2": [-13.2, -9.5, -7.1], "optB88-vdW": [-15.0, -10.2, -7.6], "HSE06-D3(BJ)": [-13.0, -8.9, -6.6], "ωB97M-V": [-14.1, -10.0, -7.5], "spread": [2.0, 1.3, 1.0]}}}}, "precursor_on_a_full_layer": {"TiN(100)": "It wasn't calculated, since this layer isn't shown to stay at any of these temperatures, by any of the methods.", "Al₂O₃": {"note": "These take the layer as given, though r²SCAN+rVV10 doesn't show it to stay at 250 or 400 or 550 °C.", "cell": "1.11 nm², with 147 atoms in the slab and its layer, 1×1 k-points and a cutoff of 540 eV", "whole_molecule": {"held_by": "bonding of its O to the face's Al and hydrogen bonding of its O to the face's H", "shortest_distances_Å": {"its O to the face's H": 2.13, "its O to the face's Al": 2.09}, "height_of_its_Mo_above_the_undisturbed_layer's_highest_heavy_atom_Å": -0.9, "bader_charge_of_the_bound_molecule_e": -0.03, "binding_energy_eV": {"r²SCAN+rVV10": -0.63, "rev-vdW-DF2": -0.46, "optB88-vdW": -0.71, "HSE06-D3(BJ)": -0.73, "ωB97M-V": -0.63, "spread": "0.27 eV (43%)"}, "vibrations": "estimated", "desorption": {"log10_rate_constant_per_second": {"r²SCAN+rVV10": [12.4, "at once", "at once"], "rev-vdW-DF2": ["at once", "at once", "at once"], "optB88-vdW": [11.6, 13.1, "at once"], "HSE06-D3(BJ)": [11.3, 12.9, "at once"], "ωB97M-V": [12.3, "at once", "at once"]}}}, "fastest_reaction_by_r²SCAN+rVV10_at_400_C": {"equation": "O–H* + MoO₂Cl₂ → O–MoO₂Cl* + HCl", "doubts": ["Some of these results are doubtful; see the notes after them."], "sort": "exchange of its Cl with the face's O–H", "lengths_at_its_top_Å": {"O–H, parting": 1.36, "H–Cl, forming": 1.44, "Mo–O, forming": 1.93}, "barrier_eV": {"r²SCAN+rVV10": 0.76, "rev-vdW-DF2": 0.83, "optB88-vdW": 0.85, "HSE06-D3(BJ)": 0.74, "ωB97M-V": 0.82, "spread": "0.11 eV (14%)"}, "top_eV": {"r²SCAN+rVV10": 0.13, "rev-vdW-DF2": 0.38, "optB88-vdW": 0.14, "HSE06-D3(BJ)": 0.0, "ωB97M-V": 0.19, "spread": "0.38 eV (292%)"}, "reaction_energy_with_the_by_product_in_the_gas_eV": {"r²SCAN+rVV10": -0.24, "rev-vdW-DF2": -0.03, "optB88-vdW": -0.21, "HSE06-D3(BJ)": -0.33, "ωB97M-V": -0.3, "spread": "0.30 eV (125%)"}, "vibrations": "calculated and estimated", "log10_prefactor_per_second_at_400_C": 13.2, "notes_on_the_results": {"doubts": ["Other bonds changed too, or an inhibitor was pushed up, and the energies include that."]}}, "log10_rate_of_the_fastest_reaction_per_site_per_second": {"r²SCAN+rVV10": [-2.2, -2.0, -1.8], "rev-vdW-DF2": [-4.6, -3.9, -3.4], "optB88-vdW": [-2.3, -2.1, -1.9], "HSE06-D3(BJ)": [-1.0, -1.1, -1.1], "ωB97M-V": [-2.8, -2.5, -2.2], "spread": [3.6, 2.8, 2.3]}, "other_reactions": [{"equation": "O–[C₃H₉Si]* + MoO₂Cl₂ → O–MoOCl₂(O[C₃H₉Si])*, where the inhibitor's group is in square brackets", "r²SCAN+rVV10": {"top_eV": 0.83, "reaction_energy_eV": -0.49}, "notes_on_the_results": {"doubts": ["At 400 °C its product mostly falls back."]}}]}}, "precursor_on_a_layer_with_one_molecule_missing": {"TiN(100)": "It wasn't calculated, since this layer isn't shown to stay at any of these temperatures, by any of the methods.", "Al₂O₃": {"note": "These take the layer as given, though r²SCAN+rVV10 doesn't show it to stay at 250 or 400 or 550 °C.", "cell": "1.11 nm², with 135 atoms in the slab and its layer, 1×1 k-points and a cutoff of 540 eV", "whole_molecule": {"held_by": "bonding of its O to the face's Al and bonding of its Mo to the face's O", "shortest_distances_Å": {"its Mo to the face's O": 2.28, "its O to the face's Al": 2.02}, "height_of_its_Mo_above_the_undisturbed_layer's_highest_heavy_atom_Å": -1.4, "bader_charge_of_the_bound_molecule_e": -0.18, "binding_energy_eV": {"r²SCAN+rVV10": -1.19, "rev-vdW-DF2": -0.93, "optB88-vdW": -1.17, "HSE06-D3(BJ)": -1.21, "ωB97M-V": -1.18, "spread": "0.28 eV (24%)"}, "vibrations": "estimated", "desorption": {"log10_prefactor_per_second_at_400_C": 17.8, "log10_rate_constant_per_second": {"r²SCAN+rVV10": [6.6, 9.1, 10.7], "rev-vdW-DF2": [9.1, 11.1, 12.3], "optB88-vdW": [6.8, 9.3, 10.8], "HSE06-D3(BJ)": [6.4, 9.0, 10.6], "ωB97M-V": [6.7, 9.2, 10.8], "spread": [2.7, 2.1, 1.7]}}}, "fastest_reaction_by_r²SCAN+rVV10_at_400_C": {"equation": "O–H* + MoO₂Cl₂ → O–MoO₂Cl* + HCl", "doubts": ["Some of these results are doubtful; see the notes after them."], "sort": "exchange of its Cl with the face's O–H", "lengths_at_its_top_Å": {"O–H, parting": 1.38, "H–Cl, forming": 1.44, "Mo–O, forming": 1.93}, "barrier_eV": {"r²SCAN+rVV10": 1.09, "rev-vdW-DF2": 1.03, "optB88-vdW": 1.08, "HSE06-D3(BJ)": 0.99, "ωB97M-V": 1.19, "spread": "0.20 eV (18%)"}, "top_eV": {"r²SCAN+rVV10": -0.1, "rev-vdW-DF2": 0.1, "optB88-vdW": -0.09, "HSE06-D3(BJ)": -0.22, "ωB97M-V": 0.01, "spread": "0.32 eV (320%)"}, "reaction_energy_with_the_by_product_in_the_gas_eV": {"r²SCAN+rVV10": -0.27, "rev-vdW-DF2": -0.13, "optB88-vdW": -0.31, "HSE06-D3(BJ)": -0.49, "ωB97M-V": -0.34, "spread": "0.36 eV (133%)"}, "desorption_barrier_of_the_by_product_eV": {"r²SCAN+rVV10": 0.39, "rev-vdW-DF2": 0.35, "optB88-vdW": 0.43, "HSE06-D3(BJ)": 0.41, "ωB97M-V": 0.36, "spread": "0.08 eV (21%)"}, "vibrations": "calculated and estimated", "log10_prefactor_per_second_at_400_C": 13.2, "notes_on_the_results": {"doubts": ["Other bonds changed too, or an inhibitor was pushed up, and the energies include that."]}}, "log10_rate_of_the_fastest_reaction_per_site_per_second": {"r²SCAN+rVV10": [0.3, 0.1, -0.1], "rev-vdW-DF2": [-1.7, -1.5, -1.3], "optB88-vdW": [0.2, 0.0, -0.1], "HSE06-D3(BJ)": [1.5, 1.0, 0.7], "ωB97M-V": [-0.7, -0.7, -0.7], "spread": [3.2, 2.5, 2.0]}, "other_reactions": [{"equation": "O–[C₃H₉Si]* + MoO₂Cl₂ → O–MoO₂Cl* + [C₃H₉Si]Cl, where the inhibitor's group is in square brackets", "doubts": ["Some of these results are doubtful; see the notes after them."], "r²SCAN+rVV10": {"top_eV": 0.17, "reaction_energy_with_the_by_product_in_the_gas_eV": -0.22}, "notes_on_the_results": {"doubts": ["Other bonds changed too, or an inhibitor was pushed up, and the energies include that."]}}]}}, "comparison": {"about": "These are calculated steps on ideal slabs, and no forecast of whether or where a film grows, even where the methods agree. A rule that we built on such steps called 22 of 50 published cases of selective deposition rightly (44%), where always saying “no selectivity” gets 25. What follows comes from the same states as the rates above. The precursor's uptake is how often an empty site gains it for at least a second. Where the bound molecule stays that long, every collision is assumed to count, less any that a calculated saddle before that state turns back. Otherwise it's the collisions times the chance of its likeliest reaction that leaves its central atom there. It has a range where a product can fall back or carry that atom off, or where the whole molecule, if it ignored its neighbours, would fill most sites but leaves within a second, as the further step that uses that state up takes a second or no time. Where r²SCAN+rVV10 has a by-product leave within that second, its calculated exit is the further step, and gives no range. By our own criterion the inhibitor stays where a lone molecule takes the layer's form within 100 s at 100 Pa, and then can't return to the gas within a second. A form that loses an H to a metal, or an acidic one to a bare metallic nitride's N or a metal's adsorbed O (whose hop to the metal is assumed), stays instead unless it's over 0.2 eV uphill in free energy, with that H adsorbed or gone as H₂ at 0.1 Pa, and always where we lack the H's energy. The layer is then taken to be complete, unless heat removes one of its molecules, or takes one over the top of a scission on a metal (other than a β hydrogen's), within a second, which may only thin it, and the precursor then has no rate. Nor has it where a form that wouldn't last crosses such a top, or loses one of two fragments other than H, sooner than it returns to the gas. Otherwise, where no form stays the surface is taken to be clean, though a few molecules may still break there, and where only another form does, whose layer wasn't calculated, the precursor has no rate. A layer is full by our own cut-off on what a further molecule gains, and a missing molecule's site is as it was before the inhibitor came. Further bonds, cross-links and reactions of a molecule's leftover ligands are left out, and only a few sorts of loss were searched. A form that has given off a by-product is assumed not to return, though on a hydroxylated oxide it might, by taking a neighbouring OH's proton.", "the_inhibitor's_fate": {"TiN(100)": {"note": "These leave out a possible way of decomposing, which wasn't searched.", "r²SCAN+rVV10": ["thins or decomposes", "thins or decomposes", "thins or decomposes"], "rev-vdW-DF2": ["doesn't stay", "thins or decomposes", "thins or decomposes"], "optB88-vdW": ["thins or decomposes", "thins or decomposes", "thins or decomposes"]}, "Al₂O₃": {"r²SCAN+rVV10": ["thins or decomposes", "thins or decomposes", "thins or decomposes"], "rev-vdW-DF2": ["thins or decomposes", "thins or decomposes", "thins or decomposes"], "optB88-vdW": ["thins or decomposes", "thins or decomposes", "thins or decomposes"], "HSE06-D3(BJ)": ["thins or decomposes", "thins or decomposes", "thins or decomposes"], "ωB97M-V": ["thins or decomposes", "thins or decomposes", "thins or decomposes"]}}, "at_400_C": {"the inhibitor": "By r²SCAN+rVV10, on TiN(100) the inhibitor thins or decomposes, and on Al₂O₃ it thins or decomposes. On TiN(100) heat breaks up a better-held molecule of the layer in very roughly 10^-6 s (SiC₃H₉* + Cl* → SiC₂H₆Cl* + CH₃*, +0.6 eV), though its fragments may rejoin. What that leaves can differ from the calculated gap. On TiN(100) H₂ removes a better-held molecule of the layer in about 10^1 s (C₃H₉Si* + H₂ → C₃H₁₀Si + H*, +0.7 eV), which may only thin it, as it's crowded. What that leaves can differ from the calculated gap. On Al₂O₃ heat removes a better-held molecule of the layer in about 10^-9 s (C₃H₉OSi* + H* → C₃H₁₀OSi, +1.4 eV). What that leaves can differ from the calculated gap."}}, "run_times": {"about": "Measured hours of all the calculations that this pair draws on, most of which other records share. A card is a GPU.", "programs": ["dft", "dft", "PET-MAD-S 1.6.0", "simple-dftd3 1.7"], "r²SCAN+rVV10": {"core_hours": 1052.34}, "rev-vdW-DF2": {"core_hours": 88.47}, "optB88-vdW": {"core_hours": 87.52}, "HSE06-D3(BJ)": {"core_hours": 1.66, "card_hours": 0.19}, "ωB97M-V": {"core_hours": 4.68, "card_hours": 0.34}, "searches, and other runs": {"core_hours": 531.62, "card_hours": 0.2}}}